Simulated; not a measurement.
{"formula": "SrAgPdF6", "space_group": "P-31c", "property": "Bader charges", "method": {"name": "r²SCAN, with Bader's analysis of the density", "program": "our DFT code", "known_error": "In our tests on over 100 crystals, our DFT code's and VASP's mean charges of an element differed by 0.01 e in the median, and by about 0.3 e at most, in perchlorates, where our DFT code's match a calculation with all the electrons."}, "notes": ["A Bader charge is not an oxidation state: in a salt it's usually smaller, and in an alloy it also counts how the atoms share the space.", "Our own script averages the atoms' charges, and gives any maximum of the density on a bond between two like atoms of a non-metal or metalloid to those atoms.", "Electrons between the atoms, as in an electride, count as an atom's unless the density has a maximum there.", "The remaining notes are on the crystal's structure and ground state.", "Without a U, r²SCAN can turn an insulating oxide or halide with moments into a metal.", "r²SCAN can give a metal moments that are too large, or that the real one lacks, and can choose the wrong order."], "caution": "The crystal's structure or ground state is in some doubt; see the notes after the results.", "structure": {"cell": {"a": 6.029, "c": 8.562}, "sites": [["Ag", "2b", 0, 0, 0], ["Sr", "2c", "1/3", "2/3", 0.25], ["Pd", "2d", "2/3", "1/3", 0.25], ["F", "12i", 0.0478, 0.3693, 0.6233]], "relaxed_in": "r²SCAN", "starting_structure": "a calculated one from the Alexandria database"}, "values": {"mean_charges_e": {"Ag": 0.97, "Sr": 1.75, "Pd": 1.48, "F": -0.7}, "mean_basin_volumes_Å3": {"Ag": 18.6, "Sr": 17.8, "Pd": 13.1, "F": 14.2}}, "ground_state": {"method": "r²SCAN", "program": "our DFT code", "energy_above_hull_meV_per_atom": 98, "magnetic_order": "ferromagnetic"}, "notes_on_the_results": {"notes": ["The remaining notes are on the crystal's structure and ground state.", "The Pd ions lie on a symmetry axis and, by a rough count from the net moment, may have their d level partly filled. Uniform strains that split it led to no clearly lower state, but no run started from a Jahn–Teller distortion that alternates from ion to ion. So r²SCAN could have missed a gap that needs such a distortion, or an order of the orbitals or charges."]}, "run_times": {"this_property": ["Our DFT code, r²SCAN single point with Bader charges (18 atoms, 384 k-points, spin-polarised): 35 s on 16 vCPUs (AMD EPYC)."]}}